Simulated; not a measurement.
{"formula": "SrB5O7F3", "space_group": "Cmc2_1", "property": "large polarons", "method": {"name": "r²SCAN, by Fröhlich's model and Feynman's solution of it, from the band masses, the Born charges and the vibrations at Γ", "program": "dft", "known_error": "In our tests on six simple semiconductors and halides, the electrons' coupling lay within 20% of the value that follows from measurements in five (listed by Devreese, arXiv:cond-mat/0004497) and was half of it in CuCl (whose measured phonon we took from memory), and holes, edges of d or f bands and compounds of Pb, Bi or Po weren't tested."}, "notes": ["Masses are in electron masses, at the polar phonons' energy from each band edge, and α is the Fröhlich coupling. The model leaves out short-range forces, which can trap a carrier whatever its α.", "The remaining notes are on the crystal's structure and ground state.", "The gap in r²SCAN is typically 20 to 30% too narrow, by our tests."], "caution": "Some of these results are doubtful; see the notes after them.", "values": {"electron_frohlich_coupling": 2.59, "electron_polaron_binding_meV": 206, "electron_polaron_mass_m_e": 1.0, "hole_frohlich_coupling": 7.09, "hole_polaron_binding_meV": null, "hole_polaron_mass_m_e": null, "mean_longitudinal_polar_phonon_meV": 76}, "structure": {"cell": {"a": 10.018, "b": 8.666, "c": 8.096}, "sites": [["Sr", "4a", 0, 0.2417, 0], ["B", "4a", 0, 0.1744, 0.3833], ["B", "8b", 0.1349, 0.3559, 0.5792], ["B", "8b", 0.2339, 0.2338, 0.3262], ["O", "4a", 0, 0.3082, 0.5037], ["O", "8b", 0.1145, 0.1765, 0.2761], ["O", "8b", 0.1493, 0.2881, 0.7417], ["O", "8b", 0.243, 0.3136, 0.471], ["F", "4a", 0, 0.0384, 0.481], ["F", "8b", 0.1316, 0.4806, 0.0928]], "relaxed_in": "r²SCAN", "starting_structure": "a calculated one from the Open Quantum Materials Database"}, "ground_state": {"method": "r²SCAN", "program": "dft", "energy_above_hull_meV_per_atom": 0, "magnetic_order": "none"}, "notes_on_the_results": {"notes": ["ε∞ is 2.31 and ε₀ is 4.81, and 1/ε∞ − 1/ε₀, as a mean over directions, is 0.224. The longitudinal polar modes that screen most lie between 23 and 183 meV. One mean stands for them only roughly.", "Electrons, at Γ: the conductivity mass is 0.62, and α uses ⟨√m⟩² = 0.62. Summed over the polar modes, α is 2.59, and with a mean phonon of 77 meV the length √(ħ/2mω) is 8.9 Å. The polaron is bound by 206 meV, and its mass is 1.0.", "Holes, at Γ: the conductivity mass is 3.6, and α uses ⟨√m⟩² = 4.5. Summed over the polar modes, α is 7.09, and with a mean phonon of 75 meV the length √(ħ/2mω) is 3.3 Å. The polaron is bound by 622 meV, and its mass is 250. With the band's anisotropy, the coupling is taken to add to the polaron's mass as α = 9.15 would in a round band. By direction and band, the masses run from about 1.6 to 12 or more, so one mass stands for them only roughly. The polaron's binding and mass count as no value, since so strongly coupled a carrier may well trap itself and hop, which a large polaron's model doesn't describe.", "The remaining notes are on the crystal's structure and ground state.", "The crystal's relaxation moved far from the starting structure."]}, "run_times": {"this_property": ["r²SCAN DFPT Γ-point phonons, permittivity and Born charges with their ground state (32 atoms, 32 k-points, further k-points of its own for the field's response): 86 s on 16 vCPUs (AMD EPYC).", "r²SCAN single point with band energies (32 atoms, 32 k-points, bands at 56 k-points): 12 s on 16 vCPUs (AMD EPYC).", "r²SCAN single point with band energies, 3 runs (32 atoms, 32 k-points): from 18 s (bands at 5 k-points) to 22 s (bands at 7 k-points) on 4 vCPUs (AMD EPYC), summing to 61 s.", "Together these used 30 vCPU-minutes."]}}